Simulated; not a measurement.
{"subject": "Diffusion of Ni along the coincidence interface of Cu(111) with bcc Ta(110)", "series": ["Solutes and the host's own atoms diffusing along the coincidence interface of Cu(111) with bcc Ta(110), in which the moving element changes", "Diffusion of Ni along interfaces of Cu (fcc), in which the liner or cap changes"], "method": "Plane-wave PAW r²SCAN, at a cutoff of 480 eV, with no spin–orbit coupling, zero-point energy, tunnelling or entropy. The periodic cell has 138 sites and one defect, 8.8 Å from its images. Its size is fixed, as are the atoms at its second interface, 14.7 Å away through the Cu and 9.3 Å on the other side. The perfect crystal's cell has 108 sites, and meshes that are about as dense. A learned potential proposed the defect's forms and the hops between them, some of several atoms at once, from 4.5 Å into the Cu, where heights are negative, to 1.0 Å beyond the interface. The guest wasn't tried on the sites of the Ta or inside that, where it may lie lower. An optimiser of ours then relaxed on r²SCAN's forces the forms that might be lowest, and the forms and saddles of the lowest routes, aiming at 0.03 eV/Å, on 5 k-points and with a Gaussian smearing of 0.25 eV. It passed by those of the host's hops that the potential, corrected by the case's DFT results, put about 0.3 eV or more under their route's top. For some lesser hop it found only a path that stays under the route's top, and no saddle. Hops in which atoms pass from site to site in a ring round the cell were left out. Each relaxed hop was traced from end to end, in steps that move no atom by more than about 1 Å, so a short one may have no points but its ends and its top. No frequencies were calculated. Each energy is a single point on 31 k-points, with a search for lower electronic states, extrapolated from a smearing of 0.15 eV. There the program solves a few k-points and interpolates to the rest, and the search's trials take a coarser mesh. The other methods are such single points on r²SCAN's deciding structures, on 31 k-points, scaled to their own volume of Cu: PBEsol (360 eV, lengths × 0.9964) and RPBE (360 eV, lengths × 1.0269). Lengths, charges and moments are r²SCAN's. A route is a chain of hops that carries Ni on without end, at least partly along the named direction, and its migration barrier is its highest point over that defect's lowest form. A guest and its vacancy or extra atom travel together, within about half the cell's width, so routes on which they part are left out. Each activation energy counts from the lowest state in its own cell, so where the interface binds the mover it can have a higher one than the crystal and still carry more. An activation energy adds the cost of forming that defect from the lowest state of Ni in the same cell, with the host's atoms taken from or given to the perfect crystal.", "known_errors": "In random cases without a gap, a second search, twice as hard and on another potential, changed the easiest direction's value by 0.03 eV on average (2% of the mean value), and by over 0.1 eV in 4 of 32, and the other direction's by 0.02 eV on average (1% of the mean value), and by over 0.1 eV in 3 of 32. In tests, mostly of metals' grain boundaries, a new search in a cell of about twice the area changed the easiest direction's value by 0.15 eV on average (8% of the mean value), and by over 0.1 eV in 7 of 12, and the other direction's by 0.13 eV on average (6% of the mean value), and by over 0.1 eV in 3 of 11. One ordered boundary or interface at 0 K isn't a real one, which is more disordered and has many routes.", "lab_check": "This sort missed its lab check, of activation energies along wires' interfaces. Differences between liners or caps were off by 0.39 eV, or 128% of their measured size. Real liners and caps are often amorphous, and ours are crystals.", "clean_interface": {"method": "r²SCAN", "surface_cells_of_wire_and_partner": [14, 10], "angle_between_their_shortest_lattice_vectors_deg": 10.2, "wire_strain_percent": 0, "partner_principal_strains_percent": [3.1, -2.7], "wire_thickness_A": 14.7, "partner_thickness_A": 9.2, "wire_atoms_in_a_full_layer": 14, "wire_atoms_added_at_the_interface": 0, "wires_outer_layers": [{"atoms": 14, "spacing_from_the_partners_first_layer_A": 2.31}], "pairs_across_the_interface": {"Cu-Ta": {"shortest_A": 2.53, "within_3.62_A": {"pairs_per_nm2": 58.1, "mean_A": 2.99}}}, "work_of_separation_J_m2": 3.49, "work_of_parting_one_layer_within_the_wire_J_m2": 3.08, "found_by": "learned potentials' searches over translations and the number of the wire's atoms, with the lowest forms relaxed in r²SCAN. The orientation and termination were chosen, and the interface was kept sharp."}, "doubts": ["Some of these results are doubtful; see the notes after them."], "in_the_perfect_crystal": [{"defect": "Ni on a site", "searched": {"PET-MAD": {"starts": 5, "forms": 1}, "r²SCAN": {"forms": 1}}, "forms": [{"form": "A", "Ni": {"neighbours_A": {"Cu": [2.51, 2.51, 2.51, 2.51, 2.52, 2.52, 2.52, 2.52, 2.52, 2.52, 2.52, 2.52]}, "next_atom_beyond_those_A": 3.57, "Voronoi_volume_A3": 11.3, "from_the_nearest_Cu_site_A": 0.0, "Bader_charge_e": -0.08, "moment_muB": -0.0}, "over_the_lowest_form_eV": {"r²SCAN": 0.0}}], "lowest_form_over_the_lowest_state_of_Ni_here_eV": {"r²SCAN": 0.0, "PBEsol": 0.0, "RPBE": 0.0}}, {"defect": "Ni in place of Cu, with one Cu vacancy", "searched": {"PET-MAD": {"starts": 20, "forms": 6, "paths": 10}, "r²SCAN": {"forms": 6, "paths": 2}}, "forms": [{"form": "A", "Ni": {"neighbours_A": {"Cu": [2.51, 2.51, 2.51, 2.51, 2.51, 2.51, 2.51, 2.51, 2.52, 2.52, 2.52, 2.52]}, "next_atom_beyond_those_A": 3.57, "Voronoi_volume_A3": 11.2, "from_the_nearest_Cu_site_A": 0.01, "Bader_charge_e": -0.09, "moment_muB": 0.0}, "emptiest_Cu_site_before_it_was_emptied": {"neighbours_A": {"Cu": [2.53, 2.53, 2.53, 2.53, 2.53, 2.53, 2.53, 2.53, 2.53, 2.53, 2.53, 2.53]}, "next_atom_beyond_those_A": 3.58, "Voronoi_volume_A3": 11.4}, "nearest_atom_to_that_site_now_A": 2.49, "Ni_to_that_A": 3.57, "over_the_lowest_form_eV": {"r²SCAN": 0.0}}, {"form": "B", "Ni": {"neighbours_A": {"Cu": [2.51, 2.51, 2.51, 2.51, 2.51, 2.51, 2.52, 2.52, 2.52, 2.52, 2.52, 2.54]}, "next_atom_beyond_those_A": 3.57, "Voronoi_volume_A3": 11.3, "from_the_nearest_Cu_site_A": 0.0, "Bader_charge_e": -0.08, "moment_muB": 0.0}, "emptiest_Cu_site_before_it_was_emptied": {"neighbours_A": {"Cu": [2.53, 2.53, 2.53, 2.53, 2.53, 2.53, 2.53, 2.53, 2.53, 2.53, 2.53, 2.53]}, "next_atom_beyond_those_A": 3.58, "Voronoi_volume_A3": 11.4}, "nearest_atom_to_that_site_now_A": 2.49, "Ni_to_that_A": 5.06, "over_the_lowest_form_eV": {"r²SCAN": 0.04}}, {"form": "C", "Ni": {"neighbours_A": {"Cu": [2.49, 2.49, 2.49, 2.49, 2.51, 2.51, 2.51, 2.51, 2.51, 2.51, 2.51]}, "next_atom_beyond_those_A": 3.56, "Voronoi_volume_A3": 11.9, "from_the_nearest_Cu_site_A": 0.0, "Bader_charge_e": -0.08, "moment_muB": -0.0}, "emptiest_Cu_site_before_it_was_emptied": {"neighbours_A": {"Cu": [2.53, 2.53, 2.53, 2.53, 2.53, 2.53, 2.53, 2.53, 2.53, 2.53, 2.53, 2.53]}, "next_atom_beyond_those_A": 3.58, "Voronoi_volume_A3": 11.4}, "nearest_atom_to_that_site_now_A": 2.48, "Ni_to_that_A": 2.53, "over_the_lowest_form_eV": {"r²SCAN": 0.09}}], "lowest_form_over_the_lowest_state_of_Ni_here_eV": {"r²SCAN": 1.14, "PBEsol": 1.24, "RPBE": 0.99}, "main_hops": [{"hop": 1, "between_forms": ["C", "C"], "atoms_that_move_A": [["Ni", 2.52]], "Ni_at_the_top": {"neighbours_A": {"Cu": [2.33, 2.33, 2.33, 2.33, 2.69, 2.7, 2.7, 2.7]}, "next_atom_beyond_those_A": 3.3, "Voronoi_volume_A3": 14.2, "Bader_charge_e": 0.02, "moment_muB": -0.0}, "top_over_its_two_ends_eV": {"r²SCAN": [1.05, 1.05]}, "top_over_the_lowest_form_eV": {"r²SCAN": 1.14}}], "lowest_route_in_any_direction": {"hops_in_a_repeat": 5, "repeat_A": 2.53, "highest_hop": 1, "migration_barrier_eV": {"r²SCAN": 1.14, "PBEsol": 1.14, "RPBE": 0.99}}}, {"defect": "Ni as an interstitial, or on a site beside an interstitial Cu atom", "not_calculated": "The learned potential put this defect's forms, and any routes that it found, over 1 eV above another's."}], "at_the_interface": [{"defect": "Ni on a site", "searched": {"PET-MAD": {"starts": 44, "forms": 28}, "r²SCAN": {"forms": 14}}, "forms": [{"form": "A", "Ni": {"height_A": -0.91, "neighbours_A": {"Cu": [2.45, 2.48, 2.55, 2.59, 2.6, 2.61, 2.71, 2.77, 2.82], "Ta": [2.5, 2.84, 3.0, 3.15]}, "next_atom_beyond_those_A": 3.56, "Voronoi_volume_A3": 13.0, "from_the_nearest_Cu_site_A": 0.12, "Bader_charge_e": -0.37, "moment_muB": 0.0}, "over_the_lowest_form_eV": {"r²SCAN": 0.0}}, {"form": "B", "Ni": {"height_A": -1.07, "neighbours_A": {"Cu": [2.39, 2.42, 2.43, 2.48, 2.56, 2.61, 2.68, 2.69, 2.69], "Ta": [2.55, 2.67]}, "next_atom_beyond_those_A": 3.35, "Voronoi_volume_A3": 12.4, "from_the_nearest_Cu_site_A": 0.15, "Bader_charge_e": -0.35, "moment_muB": 0.0}, "over_the_lowest_form_eV": {"r²SCAN": 0.05}}, {"form": "C", "Ni": {"height_A": -1.29, "neighbours_A": {"Cu": [2.41, 2.44, 2.47, 2.48, 2.49, 2.5, 2.5, 2.5, 2.64], "Ta": [2.41]}, "next_atom_beyond_those_A": 3.4, "Voronoi_volume_A3": 11.9, "from_the_nearest_Cu_site_A": 0.15, "Bader_charge_e": -0.28, "moment_muB": 0.0}, "over_the_lowest_form_eV": {"r²SCAN": 0.07}}], "lowest_form_over_the_lowest_state_of_Ni_here_eV": {"r²SCAN": 0.0, "PBEsol": 0.0, "RPBE": 0.0}}, {"defect": "Ni in place of Cu, with one Cu vacancy", "searched": {"PET-MAD": {"starts": 292, "forms": 235, "paths": 390}, "r²SCAN": {"forms": 31, "paths": 10, "further_tops_looked_at": 7}}, "forms": [{"form": "A", "Ni": {"height_A": -0.97, "neighbours_A": {"Cu": [2.45, 2.46, 2.47, 2.51, 2.59, 2.63, 2.65, 2.72, 2.77], "Ta": [2.6, 2.64, 3.01]}, "next_atom_beyond_those_A": 3.59, "Voronoi_volume_A3": 12.6, "from_the_nearest_Cu_site_A": 0.18, "Bader_charge_e": -0.35, "moment_muB": 0.0}, "emptiest_Cu_site_before_it_was_emptied": {"height_A": -1.41, "neighbours_A": {"Cu": [2.41, 2.42, 2.43, 2.45, 2.46, 2.49, 2.5, 2.53, 2.62], "Ta": [2.53]}, "next_atom_beyond_those_A": 3.44, "Voronoi_volume_A3": 11.8}, "nearest_atom_to_that_site_now_A": 2.24, "Ni_to_that_A": 4.22, "over_the_lowest_form_eV": {"r²SCAN": 0.0}}, {"form": "B", "Ni": {"height_A": -0.9, "neighbours_A": {"Cu": [2.44, 2.46, 2.51, 2.53, 2.59, 2.62, 2.79, 2.82], "Ta": [2.48, 2.84, 3.01, 3.03]}, "next_atom_beyond_those_A": 3.49, "Voronoi_volume_A3": 13.2, "from_the_nearest_Cu_site_A": 0.18, "Bader_charge_e": -0.41, "moment_muB": 0.0}, "emptiest_Cu_site_before_it_was_emptied": {"height_A": -1.41, "neighbours_A": {"Cu": [2.41, 2.42, 2.43, 2.45, 2.46, 2.49, 2.5, 2.53, 2.62], "Ta": [2.53]}, "next_atom_beyond_those_A": 3.44, "Voronoi_volume_A3": 11.8}, "nearest_atom_to_that_site_now_A": 2.24, "Ni_to_that_A": 2.75, "over_the_lowest_form_eV": {"r²SCAN": 0.01}}, {"form": "C", "Ni": {"height_A": -1.03, "neighbours_A": {"Cu": [2.39, 2.45, 2.47, 2.54, 2.57, 2.6, 2.61, 2.67, 2.75], "Ta": [2.51, 2.74]}, "next_atom_beyond_those_A": 3.22, "Voronoi_volume_A3": 12.5, "from_the_nearest_Cu_site_A": 0.14, "Bader_charge_e": -0.33, "moment_muB": 0.0}, "emptiest_Cu_site_before_it_was_emptied": {"height_A": -1.41, "neighbours_A": {"Cu": [2.41, 2.42, 2.43, 2.45, 2.46, 2.49, 2.5, 2.53, 2.62], "Ta": [2.53]}, "next_atom_beyond_those_A": 3.44, "Voronoi_volume_A3": 11.8}, "nearest_atom_to_that_site_now_A": 2.25, "Ni_to_that_A": 4.98, "over_the_lowest_form_eV": {"r²SCAN": 0.04}}, {"form": "D", "Ni": {"height_A": -1.32, "neighbours_A": {"Cu": [2.38, 2.41, 2.42, 2.44, 2.46, 2.47, 2.47, 2.54], "Ta": [2.4]}, "next_atom_beyond_those_A": 3.37, "Voronoi_volume_A3": 12.1, "from_the_nearest_Cu_site_A": 0.43, "Bader_charge_e": -0.31, "moment_muB": 0.0}, "emptiest_Cu_site_before_it_was_emptied": {"height_A": -1.23, "neighbours_A": {"Cu": [2.41, 2.45, 2.47, 2.48, 2.53, 2.53, 2.53, 2.54, 2.71], "Ta": [2.57]}, "next_atom_beyond_those_A": 3.13, "Voronoi_volume_A3": 12.4}, "nearest_atom_to_that_site_now_A": 2.03, "Ni_to_that_A": 2.47, "over_the_lowest_form_eV": {"r²SCAN": 0.31}}, {"form": "E", "Ni": {"height_A": -1.38, "neighbours_A": {"Cu": [2.35, 2.45, 2.46, 2.47, 2.48, 2.48, 2.51, 2.66], "Ta": [2.43]}, "next_atom_beyond_those_A": 3.39, "Voronoi_volume_A3": 12.9, "from_the_nearest_Cu_site_A": 0.17, "Bader_charge_e": -0.25, "moment_muB": 0.0}, "emptiest_Cu_site_before_it_was_emptied": {"height_A": -3.34, "neighbours_A": {"Cu": [2.41, 2.47, 2.48, 2.5, 2.51, 2.52, 2.52, 2.54, 2.55, 2.56, 2.6, 2.71]}, "next_atom_beyond_those_A": 3.46, "Voronoi_volume_A3": 11.4}, "nearest_atom_to_that_site_now_A": 2.34, "Ni_to_that_A": 2.34, "over_the_lowest_form_eV": {"r²SCAN": 0.7}}, {"form": "F", "Ni": {"height_A": -0.91, "neighbours_A": {"Cu": [2.46, 2.49, 2.52, 2.54, 2.54, 2.57, 2.68, 2.81], "Ta": [2.6, 2.71, 2.73]}, "next_atom_beyond_those_A": 3.4, "Voronoi_volume_A3": 13.1, "from_the_nearest_Cu_site_A": 0.35, "Bader_charge_e": -0.43, "moment_muB": 0.0}, "emptiest_Cu_site_before_it_was_emptied": {"height_A": -1.03, "neighbours_A": {"Cu": [2.47, 2.48, 2.48, 2.51, 2.53, 2.6, 2.65, 2.73, 2.81], "Ta": [2.68, 2.82, 3.03]}, "next_atom_beyond_those_A": 3.56, "Voronoi_volume_A3": 12.9}, "nearest_atom_to_that_site_now_A": 1.97, "Ni_to_that_A": 2.69, "over_the_lowest_form_eV": {"r²SCAN": 0.83}}], "main_hops": [{"hop": 1, "between_forms": ["F", "C"], "atoms_that_move_A": [["Ni", 2.87], ["Cu", 2.67], ["Cu", 2.07]], "Ni_at_the_top": {"height_A": -1.03, "neighbours_A": {"Cu": [2.27, 2.37, 2.43, 2.49, 2.62, 2.79, 2.8], "Ta": [2.48, 2.77, 2.98]}, "next_atom_beyond_those_A": 3.3, "Voronoi_volume_A3": 13.3, "Bader_charge_e": -0.38, "moment_muB": 0.0}, "top_over_its_two_ends_eV": {"r²SCAN": [0.16, 0.96]}, "top_over_the_lowest_form_eV": {"r²SCAN": 0.99}}, {"hop": 2, "between_forms": ["E", "D"], "atoms_that_move_A": [["Cu", 2.48], ["Cu", 1.98]], "Cu_at_the_top": {"height_A": -2.08, "neighbours_A": {"Ni": [2.33], "Cu": [2.35, 2.38, 2.41, 2.48, 2.54, 2.66, 2.71, 2.78]}, "next_atom_beyond_those_A": 3.14, "Voronoi_volume_A3": 13.5, "Bader_charge_e": 0.0, "moment_muB": 0.0}, "top_over_its_two_ends_eV": {"r²SCAN": [0.48, 0.86]}, "top_over_the_lowest_form_eV": {"r²SCAN": 1.18}}, {"hop": 3, "between_forms": ["E", "one that isn't listed"], "atoms_that_move_A": [["Cu", 2.38]], "Cu_at_the_top": {"height_A": -3.33, "neighbours_A": {"Cu": [2.32, 2.33, 2.39, 2.4, 2.46, 2.55, 2.7], "Ni": [2.62]}, "next_atom_beyond_those_A": 3.08, "Voronoi_volume_A3": 13.7, "Bader_charge_e": 0.05, "moment_muB": 0.0}, "top_over_the_lowest_form_eV": {"r²SCAN": 1.19}}], "lowest_route_along_[-101]": {"hops_in_a_repeat": 22, "repeat_A": {"[-101]": 7.58, "[1-21]": 4.38}, "highest_hop": 3, "migration_barrier_eV": {"r²SCAN": 1.19, "PBEsol": 1.21, "RPBE": 0.96}}, "lowest_route_along_[1-21]": {"hops_in_a_repeat": 22, "repeat_A": {"[-101]": 7.58, "[1-21]": 4.38}, "highest_hop": 3, "migration_barrier_eV": {"r²SCAN": 1.19, "PBEsol": 1.21, "RPBE": 0.96}}}, {"defect": "Ni as an interstitial, or on a site beside an interstitial Cu atom", "not_calculated": "The learned potential put this defect's forms, and any routes that it found, over 1 eV above another's."}], "result": {"in the perfect crystal": {"carried_in_r²SCAN_by": "Ni in place of Cu, with one Cu vacancy", "activation_energy_eV": {"r²SCAN": 2.28, "PBEsol": 2.38, "RPBE": 1.98}}, "along [-101]": {"carried_in_r²SCAN_by": "Ni in place of Cu, with one Cu vacancy", "activation_energy_eV": {"r²SCAN": 1.69, "PBEsol": 1.79, "RPBE": 1.52}}, "along [1-21]": {"carried_in_r²SCAN_by": "Ni in place of Cu, with one Cu vacancy", "activation_energy_eV": {"r²SCAN": 1.69, "PBEsol": 1.79, "RPBE": 1.52}}, "segregation_energy_eV_negative_if_bound": {"r²SCAN": -0.29, "PBEsol": -0.27, "RPBE": -0.28}, "easiest_top_over_the_lowest_state_in_the_perfect_crystal_eV": {"r²SCAN": 1.4, "PBEsol": 1.53, "RPBE": 1.24}, "easiest_direction_less_the_perfect_crystal_eV": {"r²SCAN": -0.59, "PBEsol": -0.59, "RPBE": -0.46}, "agreement": "The methods agree on the sign. In r²SCAN, PBEsol and RPBE the activation energy is lower along the interface. They span 0.13 eV, or 22% of the largest.", "with_the_segregation_energy_counted": {"about": "That difference plus the segregation energy is the change in the activation energy of the flux of Ni, while it's dilute and in equilibrium with the perfect crystal. A strongly bound one soon fills its sites, and then gains less.", "easiest_direction_less_the_perfect_crystal_eV": {"r²SCAN": -0.88, "PBEsol": -0.86, "RPBE": -0.74}, "agreement": "The methods agree on the sign. In r²SCAN, PBEsol and RPBE that flux has a lower activation energy along the interface. They span 0.14 eV, or 16% of the largest."}, "log10_rates": {"about": "The common logarithm of (kT/h) exp(−E/kT), per second, with that activation energy as E. The prefactor is assumed, and entropies and correlation are left out, so it may be off by a few powers of ten.", "at_100_C": {"easiest direction": {"r²SCAN": -9.9, "PBEsol": -11.3, "RPBE": -7.6, "spread": 3.7}, "perfect crystal": {"r²SCAN": -17.9, "PBEsol": -19.3, "RPBE": -13.9, "spread": 5.4}}, "at_400_C": {"easiest direction": {"r²SCAN": 0.5, "PBEsol": -0.3, "RPBE": 1.8, "spread": 2.1}, "perfect crystal": {"r²SCAN": -3.9, "PBEsol": -4.7, "RPBE": -1.7, "spread": 3.0}}}}, "structures": {"of": "Ni in place of Cu, with one Cu vacancy, at the interface, relaxed in r²SCAN", "cell_A": [[7.5846, 4.379, 0.0], [-2.5282, 8.7579, 0.0], [0.9129, 1.7468, 23.9855]], "interface_at_z_A": 11.99, "symbols": "Ta Ta Ta Ta Ta Ta Ta Ta Ta Ta Cu Cu Cu Cu Cu Cu Cu Cu Cu Cu Cu Cu Cu Cu Ta Ta Ta Ta Ta Ta Ta Ta Ta Ta Ta Ta Ta Ta Ta Ta Ta Ta Ta Ta Ta Ta Ta Ta Ta Ta Ta Ta Ta Ta Cu Cu Cu Cu Cu Cu Cu Cu Cu Cu Cu Cu Cu Cu Cu Cu Cu Cu Cu Cu Cu Cu Cu Cu Cu Cu Cu Cu Cu Cu Cu Cu Cu Cu Cu Cu Cu Cu Cu Cu Cu Cu Cu Cu Cu Cu Cu Cu Cu Cu Cu Cu Cu Cu Cu Cu Cu Cu Cu Cu Cu Cu Cu Cu Cu Cu Cu Cu Cu Cu Cu Cu Cu Cu Cu Cu Cu Cu Cu Cu Cu Cu Ni", "lowest_form_A": [[3.62, 4.77, 20.0], [0.04, 10.9, 20.0], [2.33, 9.19, 20.1], [1.36, 6.51, 20.11], [0.34, 3.87, 20.05], [6.9, 5.65, 20.02], [3.34, 11.82, 20.03], [-0.98, 8.27, 20.04], [5.62, 10.02, 20.08], [4.63, 7.39, 20.05], [4.9, 8.84, 22.41], [6.29, 11.15, 22.4], [5.03, 13.2, 22.3], [6.22, 6.82, 22.32], [1.11, 6.77, 22.62], [0.08, 9.01, 22.3], [1.11, 2.26, 22.24], [7.39, 9.02, 22.46], [2.48, 8.84, 22.6], [1.38, 11.19, 22.22], [2.27, 4.45, 22.22], [3.82, 10.99, 22.42], [5.09, 4.63, 22.24], [3.55, 6.62, 22.31], [6.23, 7.91, 13.15], [5.2, 5.28, 13.09], [4.96, 12.26, 13.09], [3.97, 9.64, 13.18], [2.94, 7.0, 13.18], [1.89, 4.38, 13.14], [0.93, 1.76, 13.08], [1.67, 11.38, 12.87], [0.7, 8.72, 13.14], [-0.35, 6.11, 13.15], [0.3, 3.92, 15.44], [6.88, 5.68, 15.39], [-0.97, 8.3, 15.41], [5.6, 10.06, 15.46], [4.59, 7.43, 15.46], [3.58, 4.79, 15.39], [0.07, 10.92, 15.34], [3.31, 11.81, 15.35], [2.33, 9.18, 15.44], [1.32, 6.55, 15.47], [1.96, 4.35, 17.72], [0.95, 1.72, 17.7], [0.69, 8.72, 17.75], [-0.32, 6.1, 17.79], [6.25, 7.84, 17.76], [5.24, 5.22, 17.71], [1.69, 11.35, 17.69], [4.99, 12.23, 17.73], [3.96, 9.62, 17.78], [2.96, 6.98, 17.78], [5.34, 6.41, 0.52], [-1.0, 4.23, 0.61], [5.38, 10.83, 0.46], [6.62, 4.23, 0.4], [1.55, 4.2, 0.51], [0.28, 6.45, 0.62], [-0.94, 8.66, 0.39], [0.28, 2.04, 0.42], [2.83, 6.38, 0.56], [1.56, 8.64, 0.52], [2.84, 2.08, 0.35], [4.1, 8.59, 0.52], [2.83, 10.8, 0.43], [4.09, 4.24, 0.42], [6.65, 5.68, 2.52], [0.32, 3.49, 2.58], [-0.97, 5.69, 2.62], [5.39, 12.27, 2.51], [2.86, 3.5, 2.53], [1.57, 5.67, 2.62], [0.31, 7.9, 2.59], [1.6, 1.33, 2.49], [4.11, 5.67, 2.58], [2.83, 7.87, 2.59], [1.59, 10.09, 2.54], [5.35, 7.86, 2.61], [4.11, 10.07, 2.54], [5.39, 3.5, 2.5], [1.58, 7.14, 4.67], [2.86, 9.32, 4.64], [4.15, 2.77, 4.6], [2.86, 4.95, 4.65], [5.37, 9.31, 4.67], [4.14, 11.51, 4.59], [5.4, 4.95, 4.6], [4.1, 7.13, 4.66], [-0.94, 7.14, 4.65], [0.36, 0.58, 4.58], [6.65, 7.13, 4.63], [0.34, 9.34, 4.63], [1.62, 2.77, 4.61], [0.32, 4.94, 4.68], [2.85, 6.4, 6.75], [4.13, 8.56, 6.75], [2.89, 10.76, 6.68], [4.15, 4.22, 6.67], [6.67, 8.58, 6.74], [5.4, 10.75, 6.73], [6.69, 4.2, 6.63], [5.4, 6.4, 6.67], [0.34, 6.39, 6.76], [-0.91, 8.59, 6.69], [0.36, 2.03, 6.65], [1.61, 8.59, 6.74], [2.9, 2.04, 6.7], [1.62, 4.21, 6.72], [4.17, 5.7, 8.76], [5.45, 7.86, 8.81], [4.14, 9.99, 8.83], [2.9, 12.19, 8.66], [0.4, 3.48, 8.79], [-0.88, 5.65, 8.85], [5.38, 12.19, 8.74], [6.7, 5.66, 8.65], [1.63, 5.64, 8.88], [0.35, 7.86, 8.8], [1.62, 1.32, 8.71], [2.87, 7.82, 8.88], [1.64, 10.06, 8.8], [2.95, 3.51, 8.78], [5.48, 4.81, 10.63], [6.82, 7.0, 10.79], [5.45, 9.38, 10.94], [3.86, 11.36, 10.87], [1.83, 2.83, 10.84], [-1.0, 7.18, 10.85], [5.39, 13.64, 10.76], [1.45, 7.01, 10.98], [0.26, 9.42, 10.75], [4.35, 7.17, 10.97], [2.68, 9.16, 10.98], [0.55, 13.77, 10.92], [0.36, 4.79, 11.03]], "top_of_the_easiest_route_A": [[3.62, 4.77, 20.0], [0.04, 10.9, 20.0], [2.33, 9.19, 20.1], [1.36, 6.51, 20.11], [0.34, 3.87, 20.05], [6.9, 5.65, 20.02], [3.34, 11.82, 20.03], [-0.98, 8.27, 20.04], [5.62, 10.02, 20.08], [4.63, 7.39, 20.05], [4.9, 8.84, 22.41], [6.29, 11.15, 22.4], [5.03, 13.2, 22.3], [6.22, 6.82, 22.32], [1.11, 6.77, 22.62], [0.08, 9.01, 22.3], [1.11, 2.26, 22.24], [7.39, 9.02, 22.46], [2.48, 8.84, 22.6], [1.38, 11.19, 22.22], [2.27, 4.45, 22.22], [3.82, 10.99, 22.42], [5.09, 4.63, 22.24], [3.55, 6.62, 22.31], [6.24, 7.91, 13.13], [5.27, 5.26, 12.96], [5.01, 12.23, 13.14], [3.97, 9.61, 13.19], [2.94, 6.98, 13.21], [1.91, 4.36, 13.14], [0.94, 1.73, 13.07], [1.72, 11.36, 12.97], [0.71, 8.72, 13.17], [-0.32, 6.13, 13.19], [0.31, 3.92, 15.43], [6.88, 5.67, 15.36], [-0.96, 8.3, 15.44], [5.61, 10.05, 15.47], [4.61, 7.41, 15.45], [3.62, 4.78, 15.36], [0.06, 10.92, 15.36], [3.34, 11.8, 15.4], [2.34, 9.17, 15.47], [1.33, 6.54, 15.48], [1.96, 4.34, 17.72], [0.95, 1.72, 17.71], [0.7, 8.72, 17.77], [-0.31, 6.08, 17.8], [6.26, 7.84, 17.75], [5.24, 5.22, 17.7], [1.7, 11.35, 17.7], [4.99, 12.23, 17.74], [3.98, 9.61, 17.79], [2.97, 6.98, 17.78], [5.33, 6.42, 0.51], [-1.01, 4.24, 0.61], [5.37, 10.84, 0.46], [6.61, 4.24, 0.4], [1.54, 4.21, 0.51], [0.26, 6.46, 0.62], [-0.95, 8.67, 0.38], [0.27, 2.05, 0.42], [2.82, 6.38, 0.56], [1.55, 8.64, 0.51], [2.82, 2.09, 0.34], [4.09, 8.6, 0.52], [2.82, 10.81, 0.42], [4.08, 4.25, 0.41], [6.64, 5.7, 2.51], [0.3, 3.5, 2.58], [-0.99, 5.7, 2.63], [5.37, 12.29, 2.5], [2.84, 3.52, 2.51], [1.54, 5.69, 2.62], [0.29, 7.91, 2.59], [1.59, 1.35, 2.48], [4.09, 5.69, 2.57], [2.81, 7.88, 2.58], [1.57, 10.09, 2.51], [5.33, 7.87, 2.61], [4.08, 10.08, 2.53], [5.38, 3.52, 2.48], [1.55, 7.15, 4.68], [2.83, 9.33, 4.62], [4.12, 2.77, 4.54], [2.83, 4.97, 4.63], [5.33, 9.34, 4.67], [4.11, 11.54, 4.57], [5.4, 4.98, 4.55], [4.07, 7.14, 4.67], [-0.97, 7.17, 4.66], [0.34, 0.61, 4.56], [6.62, 7.16, 4.62], [0.32, 9.36, 4.62], [1.6, 2.8, 4.61], [0.3, 4.96, 4.68], [2.83, 6.4, 6.79], [4.08, 8.58, 6.76], [2.85, 10.76, 6.64], [4.18, 4.19, 6.52], [6.6, 8.61, 6.72], [5.34, 10.8, 6.73], [6.67, 4.24, 6.6], [5.33, 6.4, 6.69], [0.27, 6.43, 6.74], [-0.94, 8.65, 6.7], [0.34, 2.09, 6.62], [1.58, 8.6, 6.74], [2.87, 2.08, 6.68], [1.64, 4.26, 6.77], [3.47, 4.8, 8.66], [5.34, 7.86, 8.8], [4.05, 10.01, 8.86], [2.92, 12.2, 8.6], [0.3, 3.57, 8.71], [-1.04, 5.74, 8.83], [5.34, 12.28, 8.76], [6.69, 5.73, 8.59], [1.39, 5.8, 8.86], [0.27, 7.98, 8.82], [1.56, 1.43, 8.71], [2.83, 7.8, 8.91], [1.56, 10.11, 8.75], [5.22, 5.14, 10.36], [6.69, 7.13, 10.72], [5.4, 9.59, 10.98], [3.8, 11.59, 10.9], [1.58, 2.99, 10.75], [0.26, 4.97, 10.9], [-1.04, 7.37, 10.9], [5.17, 13.74, 10.79], [2.9, 5.27, 10.95], [1.4, 7.2, 10.99], [0.12, 9.6, 10.81], [4.25, 7.42, 11.02], [2.57, 9.39, 10.96], [1.39, 11.79, 10.55]]}, "notes_on_the_results": {"doubts": ["For Ni in place of Cu, with one Cu vacancy, at the interface: in this narrow cell it can travel through its periodic image, by a closed row of displaced atoms or by leaving a part of itself behind, which is no lone defect's route. Such forms, and the hops whose proposed paths do so, were set aside. "]}, "run_times": ["search for forms and paths on the learned potential PET-MAD, 22 runs (107 to 138 atoms): 2 to 5,309 s each on 8 vCPUs (AMD EPYC, Intel Xeon).", "search for forms and paths on the learned potential PET-MAD, 3 runs (137 to 139 atoms): 1,671 to 8,475 s each on 16 vCPUs (AMD EPYC).", "force constants on the learned potential PET-MAD, from which DFT's optimiser starts, 22 runs (137 to 138 atoms): 38 to 215 s each on 8 vCPUs (AMD EPYC, Intel Xeon).", "r²SCAN relaxations of forms, paths and saddles in the DFT code, 23 runs (137 to 138 atoms): 48 to 643 s each on one H100.", "r²SCAN single point, with a search for lower electronic states, in the DFT code, 12 runs (137 to 138 atoms): 41 to 49 s each on one H100.", "PBEsol stresses of the perfect crystal, for its lattice, in the DFT code (1 atoms): 4 s on 16 vCPUs (AMD EPYC).", "PBEsol single point, with a search for lower electronic states, in the DFT code, 6 runs (137 to 138 atoms): 28 to 38 s each on one H100.", "RPBE stresses of the perfect crystal, for its lattice, in the DFT code (1 atoms): 5 s on 16 vCPUs (AMD EPYC).", "RPBE single point, with a search for lower electronic states, in the DFT code, 6 runs (137 to 138 atoms): 29 to 39 s each on one H100.", "r²SCAN single point, with a search for lower electronic states, in the DFT code, 6 runs (107 to 138 atoms): 26 to 65 s each on one H200.", "PBEsol single point, with a search for lower electronic states, in the DFT code, 5 runs (107 to 138 atoms): 20 to 27 s each on one H200.", "RPBE single point, with a search for lower electronic states, in the DFT code, 5 runs (107 to 138 atoms): 22 to 27 s each on one H200.", "r²SCAN relaxations of forms, paths and saddles in the DFT code, 8 runs (107 to 108 atoms): 525 to 1,811 s each on 8 vCPUs (AMD EPYC, Intel Xeon).", "r²SCAN single point, with a search for lower electronic states, in the DFT code (108 atoms): 338 s on 16 vCPUs (AMD EPYC).", "PBEsol single point, with a search for lower electronic states, in the DFT code (108 atoms): 311 s on 8 vCPUs (AMD EPYC).", "RPBE single point, with a search for lower electronic states, in the DFT code (108 atoms): 339 s on 8 vCPUs (AMD EPYC)."]}